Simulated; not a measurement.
{"formula": "Cu2HgF4", "space_group": "C2/c", "property": "orbital make-up of the electronic states", "method": {"name": "r²SCAN, with Löwdin's projections of the states", "program": "our DFT code", "known_error": "In our tests on 61 crystals, our DFT code and VASP agreed within 0.05 eV on a centre and 1 point on a share nine times in ten, but another choice of orbitals often changes a share by 10 to 60% of itself, and typically moves a centre by 0.1 eV, or by 0.3 for an early metal's d and 0.7 for a metal's p."}, "notes": ["Our DFT code projects the states on free atoms' orbitals, made orthogonal by Löwdin's method, and our own script averages over energy, so counts and shares are approximate.", "A shell's centre is the mean energy of the middle 80% of its filled states, over all its element's atoms, and its marks are the means around their 10% and 90% points. Its count includes its share of the bonds, so a formally empty shell has one too.", "What a shell has below the lowest energy that is counted, as in the 2s bands of N, O and F, is left out, so its count can be short.", "Energies are from the Fermi level, and states are counted down to −12 eV, or −17 for Hg 5d. A shell may have gaps between its marks, so its centre is a mean and needn't be a level. Weight in a distant band can pull a mark far out, and the centre too.", "Densities of states are of both spins, and are converged to about 5%, except beside narrow peaks and in dips. Those at the Fermi level are averaged over about 0.1 eV, so beside a steep edge they take in its tail.", "The rest of the states lies in shells that aren't named, such as most elements' outer s, or in no orbital, as between the atoms. Most metals' empty p shells aren't projected on, so their neighbours' counts and shares take in part of that weight.", "These states are calculated without spin–orbit coupling, which would split Hg 5d.", "The remaining notes are on the crystal's structure and ground state.", "Without a U, r²SCAN can turn an insulating oxide or halide with moments into a metal.", "r²SCAN can give a metal moments that are too large, or that the real one lacks, and can choose the wrong order."], "caution": "The crystal's structure or ground state is in some doubt; see the notes after the results.", "structure": {"cell": {"a": 9.709, "b": 8.811, "c": 5.525, "beta": 115.82}, "sites": [["Cu", "4a", 0, 0, 0], ["Cu", "4c", 0.25, 0.25, 0], ["Hg", "4e", 0, 0.4833, 0.25], ["F", "8f", 0.0909, 0.1958, 0.0946], ["F", "8f", 0.1888, 0.0881, 0.7461]], "relaxed_in": "r²SCAN", "starting_structure": "a calculated one from the Alexandria database"}, "values": {"filled_shells": {"Cu 3d": {"electrons_per_atom": 9.2, "centre_eV": -2.87, "lower_mark_eV": -5.9, "upper_mark_eV": -1.8}, "Hg 5d": {"electrons_per_atom": 10.0, "centre_eV": -6.46, "lower_mark_eV": -7.5, "upper_mark_eV": -5.7}, "F 2p": {"electrons_per_atom": 5.7, "centre_eV": -5.4, "lower_mark_eV": -7.2, "upper_mark_eV": -2.9}}, "states_at_the_fermi_level_per_eV_per_atom": 0.27, "mean_states_per_eV_per_atom_in_ranges_from_the_fermi_level": {"−1.5 to 0 eV": 0.14, "−0.3 to 0 eV": 0.18, "0 to 0.3 eV": 0.25, "0 to 1.5 eV": 0.19}, "shares_at_the_fermi_level_percent": {"Cu 3d": 69, "F 2p": 15, "the rest": 15}, "states_at_the_fermi_level_per_eV_per_atom_of_its_element": {"Cu 3d": 0.65, "Hg 5d": 0.006, "F 2p": 0.072}}, "ground_state": {"method": "r²SCAN", "program": "our DFT code", "energy_above_hull_meV_per_atom": 76, "magnetic_order": "ferromagnetic", "kind_of_order_is_decided_in_this_method": false}, "notes_on_the_results": {"notes": ["Within 1.5 eV of the Fermi level the density of states, per eV and atom and averaged over about 0.1 eV, is highest (0.38) at the lower end of that range. Within 1.5 eV of the Fermi level it is lowest (0.030) at the upper end of that range.", "The remaining notes are on the crystal's structure and ground state.", "The magnetic order is undecided, since the lowest states are too close to rank with confidence."]}, "run_times": {"this_property": ["Our DFT code, r²SCAN single point with density of states (14 atoms, 252 k-points, 1,573-point k-mesh for the density of states, spin-polarised): 2.8 min on 16 vCPUs (Intel Xeon)."]}}